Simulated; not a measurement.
{"formula": "CoPd2S4", "space_group": "Imma", "property": "Bader charges", "method": {"name": "r²SCAN, with Bader's analysis of the density", "program": "our DFT code", "known_error": "In our tests on over 100 crystals, our DFT code's and VASP's mean charges of an element differed by 0.01 e in the median, and by about 0.3 e at most, in perchlorates, where our DFT code's match a calculation with all the electrons."}, "notes": ["Sites are numbered by element in the order of the structure's list, and are given only where an element's atoms differ by 0.05 e or more.", "A Bader charge is not an oxidation state: in a salt it's usually smaller, and in an alloy it also counts how the atoms share the space.", "Our own script averages the atoms' charges, and gives any maximum of the density on a bond between two like atoms of a non-metal or metalloid to those atoms.", "Electrons between the atoms, as in an electride, count as an atom's unless the density has a maximum there."], "values": {"mean_charges_e": {"Co": 0.79, "Pd": 0.43, "S": -0.41}, "charges_of_unlike_sites_e": {"Pd1": 0.54, "Pd2": 0.32, "S1": -0.45, "S2": -0.37}, "mean_basin_volumes_Å3": {"Co": 9.2, "Pd": 16.9, "S": 18.6}}, "structure": {"cell": {"a": 6.793, "b": 7.049, "c": 9.794}, "sites": [["Co", "4c", 0.25, 0.25, 0.25], ["Pd", "4a", 0, 0, 0], ["Pd", "4e", 0, 0.25, 0.6296], ["S", "8h", 0, 0.0352, 0.2444], ["S", "8i", 0.2348, 0.25, 0.0201]], "relaxed_in": "r²SCAN", "starting_structure": "a calculated one from the Alexandria database"}, "ground_state": {"method": "r²SCAN", "program": "our DFT code", "energy_above_hull_meV_per_atom": 61, "magnetic_order": "none"}, "run_times": {"this_property": ["Our DFT code, r²SCAN single point with Bader charges (14 atoms, 384 k-points): 15 s on 16 vCPUs (AMD EPYC)."]}}